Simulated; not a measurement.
{"material": "amorphous Ta₀.₉Ca₀.₁O₂.₃₅ on SiGe₃", "family": "amorphous insulators on silicon, germanium and other cubic channels", "design": {"channel": "SiGe3", "host": "Ta", "guest": "Ca", "share": 0.1, "nitrogen": 0}, "what": "band alignment of amorphous Ta₀.₉Ca₀.₁O₂.₃₅ and SiGe₃(001), as the mean of 10 stacks", "method": "A stack is periodic, with two abrupt interfaces on SiGe₃(001), and has no native oxide, interlayer, hydrogen or fixed charge. The insulator has just enough extra anions to take the electrons of the faces' cut bonds. The channel is an unstrained, ordered cell of eight atoms, and not a random alloy. The insulator was melted and quenched between the faces by the learned potential PET-MAD, with every mass set to 25 u, under restraints that keep the channel whole, its back bonds free of anions, the anions apart and the film unpolarised. Then r²SCAN relaxed it for up to about eight steps at one k-point, with the channel's inner planes held, and lined up the two sides by the potentials at their atoms. The insulator's edges are medians over 6 cells of the glass alone, which PET-MAD quenched and r²SCAN relaxed. They are from PBE0 with 1/ε∞ of exact exchange, in one snapshot of PET-MAD's zero-point and 300 K vibrations. The channel's edges are HSE06's at r²SCAN's lattice, with the valence edge raised as spin–orbit coupling raises r²SCAN's. The code is our DFT code, but for the channel's lattice and spin–orbit shift and the glass's ε∞, which are VASP's. The optical permittivity is from r²SCAN in VASP.", "check_against_measurements": {"summary": "This method failed its check, against internal photoemission from one group on 12 channels and photoemission from seven groups on silicon. Between channels, a change in the insulator's conduction edge over the channel's valence edge was 0.68 eV off (root mean square), where 0.5 was allowed and predicting no change gives 0.70. A change of insulator was 0.69 eV off for electrons, against 0.64, and 0.87 for holes, against 0.92. Without silica, both were about twice as far off as predicting no change. Against internal photoemission, the conduction edges of insulators other than silica lay 0.5 eV too low on silicon, on average, and 0.5 eV too high on germanium. Barriers for holes were 0.7 eV too high on average, and Al₂O₃'s and HfO₂'s on silicon 0.9 to 2.3 eV too high. Nine of the alloy channels weren't compared, SiGe among them. The channel's gap, which the barrier for electrons subtracts, is unchecked, as are the density, the permittivity and the bonds.", "properties": {}}, "caveats": ["The potential feels no long-range field, and it sets where the ions near the interface end up, and so the interface's dipole. Melting eight pairs again in r²SCAN moved their mean barriers by up to 0.7 eV, and the standard errors leave that out.", "A stack has a gap if r²SCAN gives it over 0.3 eV at its one k-point. The others are averaged in, and the mean is unsound if they are the majority.", "By our own rule, a cell is partly crystallised if its cations' strongest Bragg peak is over half a perfect crystal's. Glassy ones have 0.15 to 0.4 of it, and some lie between.", "The hybrid's gaps of these glasses can miss those of real films by about 2 eV either way. Silica's is 9.9 eV against a measured 8.9 (Afanas'ev and Stesmans, 2000)."], "percent_of_stacks_with_a_gap": 100.0, "channel_gap_ev": 0.817, "values": {"electron_barrier_ev": 1.217, "hole_barrier_ev": 3.693, "insulator_gap_ev": 5.727, "density_g_cm3": 6.526, "optical_permittivity": 3.741}, "standard_errors_of_sampling": {"electron_barrier_ev": 0.11, "hole_barrier_ev": 0.124, "insulator_gap_ev": 0.097, "density_g_cm3": 0.151, "optical_permittivity": 0.078}, "standard_deviation_between_stacks_ev": 0.324, "with_the_glass_edges_from": {"r2scan": {"electron_barrier_ev": 0.478, "hole_barrier_ev": 2.702}, "hse06": {"electron_barrier_ev": 0.859, "hole_barrier_ev": 3.394}, "dielectric_dependent_pbe0_at_rest": {"electron_barrier_ev": 1.303, "hole_barrier_ev": 3.871}}, "partly_crystallised_but_counted_with_the_rest": {"stacks": "0 of 10", "cells_of_the_glass": "0 of 6"}, "definitions": "The barrier for holes is the channel's valence edge less the insulator's, and that for electrons is the insulator's conduction edge less the channel's. By our own rule, the glass's valence edge passes over one filled level for every 20 anions, which in oxides usually puts it 0.2 to 0.7 eV under the highest, and with nitrogen can put it further. Its conduction edge passes over up to as many empty levels that are spread over fewer than ten atoms.", "run_times": ["r²SCAN and HSE06 on the channel's crystal in our DFT code (8 atoms): 227 s on 16 vCPUs (AMD EPYC).", "melt, quench and vibrations of the glass with PET-MAD, 6 runs (97 atoms): 1,862 to 2,019 s each on 4 vCPUs (AMD EPYC).", "r²SCAN relaxation of the glass in our DFT code, 6 runs (97 atoms): 222 to 972 s each on 16 vCPUs (Intel Xeon).", "levels of the glass in our DFT code, once with HSE06 and twice with dielectric-dependent PBE0, 6 runs (97 atoms): 283 to 725 s each on 16 vCPUs (Intel Xeon).", "melt and quench of the insulator on the channel with PET-MAD, 10 runs (224 atoms): 659 to 1,259 s each on 16 vCPUs (AMD EPYC, Intel Xeon).", "r²SCAN relaxation of the stack in our DFT code, 10 runs (224 atoms): 256 to 827 s each on 16 vCPUs (AMD EPYC, Intel Xeon)."]}